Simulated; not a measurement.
{"formula": "LaPdTl", "space_group": "P-62m", "property": "surface energy and work function", "of": {"face": "(0 0 0 1)", "terminations": ["La3Pd, with Pd2Tl3 at 2.01 Å beneath it as cut", "Pd2Tl3, with La3Pd at 2.01 Å beneath it as cut"]}, "method": {"name": "r²SCAN on a slab", "program": "dft", "known_error": "In our r²SCAN tests, work functions were 0.2 eV too low on average and up to 0.7 (37 faces of 16 crystals), and five elements' mean surface energies within 21% of measurement; compounds' are untested."}, "notes": ["The surface stress is rough: in our test on one face of a metal, it went from 0.8 to 1.9 N/m with the mesh and the thickness.", "The cut breaks 16.3 La–Tl (3.34 to 3.49 Å), 10.9 La–Pd (3.14 Å), 5.4 La–La (4.02 Å) and 5.4 Pd–Tl (2.87 Å) bonds per nm², for the two new faces together.", "The slab's two sides differ, so its energy and stress are their means, and any pair of numbers is in the order of the terminations.", "The slab is bare and stoichiometric. A learned potential (PET-OMat) chose its cut and starting positions, from which r²SCAN relaxed it, with its middle held. A reconstruction may have been missed, and no other thickness was tried.", "The values leave out spin–orbit coupling."], "values": {"mean_surface_energy_J_per_m2": 1.08, "work_function_eV": [2.65, 3.87], "mean_tensile_surface_stress_averaged_over_directions_N_per_m": 0.8, "outer_atoms_move_out_from_slab_middle_A": [{"La": -0.12, "Pd": -0.16}, {"Pd": -0.28, "Tl": 0.06}]}, "structure": {"cell": {"a": 7.977, "c": 4.021}, "sites": [["La", "3f", 0.409, 0, 0], ["Pd", "1a", 0, 0, 0], ["Pd", "2d", "1/3", "2/3", 0.5], ["Tl", "3g", 0.7428, 0, 0.5]], "relaxed_in": "r²SCAN", "starting_structure": "a measured one from the Crystallography Open Database", "slab": {"atoms": 27, "thickness_A": 12.1, "surface_cell": {"a": 7.98, "b": 7.98, "gamma": 120.0}}}, "ground_state": {"method": "r²SCAN", "program": "dft", "energy_above_hull_meV_per_atom": 0, "magnetic_order": "none"}, "run_times": {"this_property": ["The learned potential PET-OMat, first guess at the structure, which DFT may not use (9 atoms): 13 s on 4 vCPUs (AMD EPYC).", "The learned potential PET-OMat, screening and relaxations of candidate slabs, 3 runs (at most 112 atoms): from 44 s (1 face) to 3.5 min (10 faces) on 16 vCPUs (AMD EPYC), summing to 5.0 min.", "r²SCAN relaxation in a fixed cell, 5 runs (cell with vacuum): from 36 s (18 atoms, 45 k-points, 5 steps) to 8.7 min (72 atoms, 15 k-points, 6 steps) on 16 vCPUs (AMD EPYC), summing to 14 min.", "r²SCAN single point, 7 runs: from 26 s (27 atoms, 49 k-points, cell with vacuum) to 7.0 min (72 atoms, 28 k-points, cell with vacuum) on 16 vCPUs (AMD EPYC), summing to 16 min.", "r²SCAN single point, 3 runs (9 atoms): from 44 s (833 k-points) to 2.6 min (1,127 k-points) on 4 vCPUs (AMD EPYC), summing to 5.7 min.", "Together these used 9.6 vCPU-hours.", "These runs were for 5 cuts of its faces together."]}}